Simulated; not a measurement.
{"guest": "Ti", "face": "C54-TiSi₂(111)", "about": "Ti in place of Si, from the face inwards. That bears on whether it gathers at the face of a growing film of TiSi2, or is buried in it. The face was cut from the crystal with a = 4.81, b = 8.27, c = 8.54 Å, with Si outermost.", "method": "Plane-wave PAW DFT in VASP 6.6.1, with its usual datasets at 450 eV. rev-vdW-DF2 made the structures, from the proposals of the learned potential PET-MAD. RPBE, BEEF-vdW and r²SCAN+rVV10 are single points on those, with all lengths scaled to each one's own lattice. The face is an ideal one, in a small cell with no other defect, and energies are electronic unless they say otherwise. The slab is Ti18Si36, 10.6 Å thick with its lowest 15 atoms held, in a cell of 0.68 nm² by 24.4 Å. Its k-mesh is 3×2 shifted for structures and 5×4 shifted for energies, which are extrapolated from a Gaussian smearing of 0.2 eV, and have a dipole correction. The slab's runs have no spin, and each state was tested for a magnet from one start in rev-vdW-DF2. As the clean slab relaxed, an atom moved by 1.07 Å from the ideal cut. Against rev-vdW-DF2's, lengths are +0.7% in RPBE, -0.1% in BEEF-vdW, -0.4% in r²SCAN+rVV10. The guest is counted from solid Ti, and the atom that it replaces from solid Si, which needn't be in equilibrium with this compound.", "search": "One Si atom was replaced in each of 4 of its planes. At each site, PET-MAD relaxed 32 starts up to 1.5 Å off the site, and DFT the lowest one or two that stayed within 2.4 Å of it and left the other atoms on theirs. Any structure in which whole planes of the film had slid was set aside, even if lower, since these values are for the unfaulted film. The guest may be lower between the atoms, on top of the face, or where a neighbour has filled the site, none of which is sought here, and nor is any barrier.", "known_errors": ["Our check against measurements, mostly quoted ones, had only lone atoms in pure metals, with no halogen and only two on a lattice site. It added the interstitials' zero-point energies. For the deepest H's energy against the enthalpy of solution in the bulk, in 14 cases (H), rev-vdW-DF2 was off by a mean 0.11 eV (24% of their mean size), and by 21% in the changes between them, which met our mark. The first figure is 42% in RPBE, 52% in BEEF-vdW and 23% in r²SCAN+rVV10. For the face's state against the deepest, beside the enthalpy of segregation, in 15 cases (C, S, Si and H), rev-vdW-DF2 was off by a mean 0.29 eV (23% of their mean size), and by 56% in the changes between them, which missed our mark. The first figure is 25% in RPBE, 25% in BEEF-vdW and 30% in r²SCAN+rVV10. Those on a lattice site were off by 0.70 eV (50%) and 0.75 eV (79%), against measurements that we had marked beforehand as weak.", "In random samples, the differences between a case's states and tops moved by a mean 0.01 eV (1% of their mean size) and at most 0.10 eV, in 174 cases, with two more k-points each way in rev-vdW-DF2. Lone atoms' formation energies then moved by a mean 0.01 eV (1% of their mean size) and at most 0.14 eV, in 171 cases. The Bader charges' grid wasn't tested.", "Our DFT code, a second code with its own datasets, differed on the energies between states and tops by a mean 0.02 eV (1% of their mean size) and at most 0.14 eV, in 122 cases, and in r²SCAN+rVV10 by a mean 0.02 eV (1% of their mean size) and at most 0.15 eV, in 122 cases. It didn't repeat the formation energies.", "On lattice sites, a larger slab moved those differences in rev-vdW-DF2 by a mean 0.11 eV (13% of their mean size) and at most 0.53 eV, in 18 cases, and the formation energies by a mean 0.09 eV (5% of their mean size) and at most 0.59 eV, in 20 cases.", "Between the atoms, a larger slab moved those differences in rev-vdW-DF2 by a mean 0.08 eV (4% of their mean size) and at most 0.37 eV, in 9 cases, and the formation energies by a mean 0.05 eV (4% of their mean size) and at most 0.20 eV, in 9 cases.", "With three times the starts, on the same potential, 1 of 119 states and 1 of 15 tops were new or over 0.05 eV lower."], "sites": [{"site_under_the_outermost_atoms_Å": 0.0, "the_guest_lies": "beside or over the vacancy, rather than in it", "formation_energy_eV": {"rev-vdW-DF2": 0.89, "RPBE": 0.85, "BEEF-vdW": 0.87, "r²SCAN+rVV10": 0.94, "range": "0.09 eV, 10% of their mean size", "signs": "agree"}, "energy_over_that_at_4.4_Å_eV": {"rev-vdW-DF2": 0.1, "RPBE": 0.07, "BEEF-vdW": 0.07, "r²SCAN+rVV10": 0.18, "range": "0.11 eV, 105% of their mean size", "signs": "agree"}, "in_rev-vdW-DF2": {"move_off_the_site_Å": 2.26, "height_over_the_clean_face's_outermost_atoms_Å": 0.47, "nearest_neighbours_Å": {"Ti": [2.5, 3.11], "Si": [2.53, 2.57, 2.61]}, "bader_charge_e": 0.82, "largest_move_of_a_film_atom_Å": 0.5, "it_and_its_neighbours_Å": "Ti 0.00 0.00 0.47; Ti 0.42 0.32 -1.97; Si -1.91 1.34 -0.51; Si 1.71 1.89 0.10; Si 1.86 -1.56 -0.48; Ti -0.41 -2.72 -0.99"}}, {"site_under_the_outermost_atoms_Å": 0.6, "the_guest_lies": "in the site", "formation_energy_eV": {"rev-vdW-DF2": 1.26, "RPBE": 1.3, "BEEF-vdW": 1.29, "r²SCAN+rVV10": 1.37, "range": "0.11 eV, 8% of their mean size", "signs": "agree"}, "energy_over_that_at_4.4_Å_eV": {"rev-vdW-DF2": 0.48, "RPBE": 0.51, "BEEF-vdW": 0.49, "r²SCAN+rVV10": 0.62, "range": "0.14 eV, 27% of their mean size", "signs": "agree"}, "in_rev-vdW-DF2": {"move_off_the_site_Å": 0.27, "height_over_the_clean_face's_outermost_atoms_Å": -0.84, "nearest_neighbours_Å": {"Ti": [2.54, 2.61, 2.64, 2.8], "Si": [2.6, 2.62, 2.63, 2.86]}, "bader_charge_e": 0.59, "largest_move_of_a_film_atom_Å": 0.4, "it_and_its_neighbours_Å": "Ti 0.00 0.00 -0.84; Ti -2.22 -1.23 -0.94; Si -0.05 -2.45 0.03; Ti 1.76 1.92 -1.00; Si 0.88 0.88 -3.14; Si 0.04 -2.18 -2.31; Ti -1.44 1.94 -1.90; Ti 2.38 -1.17 -1.74; Si -1.43 -0.22 -3.31"}}, {"site_under_the_outermost_atoms_Å": 3.1, "the_guest_lies": "in the site", "formation_energy_eV": {"rev-vdW-DF2": 0.32, "RPBE": 0.31, "BEEF-vdW": 0.33, "r²SCAN+rVV10": 0.22, "range": "0.11 eV, 37% of their mean size", "signs": "agree"}, "energy_over_that_at_4.4_Å_eV": {"rev-vdW-DF2": -0.47, "RPBE": -0.47, "BEEF-vdW": -0.47, "r²SCAN+rVV10": -0.53, "range": "0.06 eV, 12% of their mean size", "signs": "agree"}, "in_rev-vdW-DF2": {"move_off_the_site_Å": 0.14, "height_over_the_clean_face's_outermost_atoms_Å": -3.05, "nearest_neighbours_Å": {"Si": [2.62, 2.63, 2.68, 2.71, 2.76, 2.95, 2.99, 3.03], "Ti": [2.68, 2.68, 2.82, 2.83, 2.91]}, "bader_charge_e": 0.92, "largest_move_of_a_film_atom_Å": 0.22, "it_and_its_neighbours_Å": "Ti 0.00 0.00 -3.05; Si 1.57 2.08 -3.37; Si -2.41 -0.96 -3.46; Ti -0.21 -2.05 -4.76; Si -0.73 -0.71 -0.57; Ti 0.85 1.20 -0.80; Si 2.11 -1.07 -4.38; Si -1.56 1.86 -4.35; Ti 0.69 0.96 -5.60; Ti 1.46 -1.97 -1.63; Ti -2.38 1.02 -1.71; Si 2.86 0.08 -2.34; Si -0.86 -2.78 -2.39; Si -0.64 2.87 -2.34"}}, {"site_under_the_outermost_atoms_Å": 4.4, "the_guest_lies": "in the site", "formation_energy_eV": {"rev-vdW-DF2": 0.78, "RPBE": 0.78, "BEEF-vdW": 0.8, "r²SCAN+rVV10": 0.75, "range": "0.05 eV, 6% of their mean size", "signs": "agree"}, "in_rev-vdW-DF2": {"move_off_the_site_Å": 0.09, "height_over_the_clean_face's_outermost_atoms_Å": -4.37, "nearest_neighbours_Å": {"Si": [2.53, 2.59, 2.71, 2.75, 2.76, 3.07], "Ti": [2.63, 2.66, 2.79, 2.84, 2.93]}, "bader_charge_e": 0.87, "largest_move_of_a_film_atom_Å": 0.14, "it_and_its_neighbours_Å": "Ti 0.00 0.00 -4.37; Si 0.94 1.10 -2.29; Si -0.07 -2.04 -5.97; Ti -2.39 -1.03 -4.71; Ti 1.65 2.06 -4.68; Si -2.19 1.00 -3.13; Si 1.54 -1.91 -3.11; Si 0.82 0.93 -6.83; Ti -1.49 1.99 -5.63; Ti 2.32 -1.07 -5.62; Ti -0.70 -0.89 -1.67; Si -0.76 -2.83 -3.45"}}], "run_times": ["rev-vdW-DF2 single points on a crystal at several volumes in VASP, 3 runs (2 to 6 atoms): 395 to 784 s each on 16 vCPUs (AMD EPYC).", "RPBE single points on a crystal at several volumes in VASP, 3 runs (2 to 6 atoms): 23 to 281 s each on 16 vCPUs (AMD EPYC).", "BEEF-vdW single points on a crystal at several volumes in VASP, 3 runs (2 to 6 atoms): 395 to 917 s each on 16 vCPUs (AMD EPYC).", "r²SCAN+rVV10 single points on a crystal at several volumes in VASP, 3 runs (2 to 6 atoms): 160 to 1,004 s each on 16 vCPUs (AMD EPYC).", "a search with the learned potential PET-MAD, 5 runs (54 atoms): 48 to 86 s each on 16 vCPUs (AMD EPYC).", "rev-vdW-DF2 relaxation of a slab in VASP, with the learned potential PET-MAD choosing the steps, 8 runs (54 atoms): 420 to 891 s each on 16 vCPUs (AMD EPYC).", "rev-vdW-DF2 single point on a slab in VASP, with Bader's charges by critic2, 6 runs (54 atoms): 620 to 1,102 s each on 16 vCPUs (AMD EPYC, Intel Xeon).", "RPBE, BEEF-vdW and r²SCAN+rVV10 single points on a slab in VASP, 4 runs (54 atoms): 1,650 to 3,897 s each on 16 vCPUs (AMD EPYC).", "rev-vdW-DF2 test for spin in VASP, 5 runs (54 atoms): 852 to 1,634 s each on 16 vCPUs (AMD EPYC).", "RPBE, BEEF-vdW and r²SCAN+rVV10 single points on a slab in VASP (54 atoms): 2,098 s on 32 vCPUs (AMD EPYC)."]}